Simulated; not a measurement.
{"formula": "Co2Ni", "space_group": "C2/m", "property": "relaxed structure and formation energy", "method": {"name": "r²SCAN", "program": "dft", "known_error": "On magnetic metals in our tests, it missed measured formation enthalpies by 0.08 eV per atom and volumes by 2% on average. Its competing phases and elements may have used any of our builds. Put on one zero, their energies agreed within 0.13 meV per atom in nine of ten, but about one magnetic run in fifty ended in another state."}, "notes": ["A learned potential took the relaxation's first steps, and DFT finished it. No distortion of lower symmetry was looked for, except any that an order of spins or orbitals brings, so the crystal may be unstable against one.", "The hull is built from a list of measured and predicted phases of these elements, in the same method. Most of those were relaxed by a learned potential and then loosely by DFT, which in a few left the potential's cell as it was.", "In our tests the cohesive energies of 22 transition metals missed by 0.4 eV per atom on average, and a compound carries its elements' errors in proportion.", "The states at the Fermi level are averaged over about 0.1 eV.", "A label such as Co1 counts that element's sites, in the structure's order.", "The formation energy is relative to ferromagnetic fcc Co (lower in r²SCAN than its usual form) and ferromagnetic fcc Ni.", "r²SCAN puts the magnetic metals Cr, Fe and Co too low in energy beside many of their compounds, so one that has been made can seem unstable, most of all where that element is among its competing phases. In our tests, the formation energies of CoSb, Co₂P, Zr₂Co, HfCo₂, FeGe, FeSi and Cr₃Si lay about 0.1 to 0.2 eV per atom above measured ones, but those of Pt's alloys with Cr or Fe (CrPt₃, FePt, FePt₃ and Fe₃Pt) lay about as far below.", "r²SCAN can give a metal moments that are too large, or that the real one lacks, and can choose the wrong order."], "structure": {"cell": {"a": 9.082, "b": 2.459, "c": 5.883, "beta": 104.46}, "sites": [["Co", "4i", 0.0292, 0, 0.3063], ["Co", "4i", 0.3617, 0, 0.9723], ["Ni", "4i", 0.3062, 0, 0.3603]], "relaxed_in": "r²SCAN", "before_relaxation": {"source": "a calculated one from the Alexandria database", "space_group": "C2/m", "cell": {"a": 9.153, "b": 2.508, "c": 5.888, "beta": 104.67}, "sites": [["Co", "4i", 0.028, 0, 0.3026], ["Co", "4i", 0.3614, 0, 0.9727], ["Ni", "4i", 0.307, 0, 0.3616]]}}, "values": {"formation_energy_eV_per_atom": 0.011, "energy_above_hull_meV_per_atom": 34, "cohesive_energy_eV_per_atom": 4.69, "band_gap_eV": 0.0, "states_at_fermi_level_per_eV_per_atom": 0.84, "unenhanced_sommerfeld_coefficient_mJ_per_K2_per_mol_of_atoms": 1.98, "density_g_per_cm3": 9.22, "volume_Å3_per_atom": 10.6, "magnetic_order": "ferromagnetic", "kind_of_order_is_decided_in_this_method": true, "net_moment_μB_per_formula_unit": 4.33, "dimensions_of_bonding": 3, "is_polar": false, "nearest_neighbours_Å": {"Co–Co": 2.45, "Co–Ni": 2.46}, "neighbours": {"Co1": "7 Co at 2.45 to 2.49 Å and 5 Ni (3 at 2.46 and 2 at 2.48 Å) [anticuboctahedron]", "Co2": "9 Co (3 at 2.45, 4 at 2.46 and 2 at 2.49 Å) and 3 Ni (1 at 2.46 and 2 at 2.48 Å) [anticuboctahedron]", "Ni": "8 Co (4 at 2.46 and 4 at 2.48 Å) and 4 Ni (2 at 2.46 and 2 at 2.47 Å) [anticuboctahedron]"}, "lowest_mixture_of_other_formulas": [{"formula": "Co3Ni", "space_group": "P6_3/mmc", "share_of_atoms": 0.667, "formation_energy_eV_per_atom": -0.021, "structure_is_from": "the Materials Project"}, {"formula": "CoNi", "space_group": "Pmma", "share_of_atoms": 0.333, "formation_energy_eV_per_atom": -0.024, "structure_is_from": "our own calculations"}], "energy_above_that_mixture_meV_per_atom": 34}, "notes_on_the_results": {"notes": ["Another structure of this formula, one from Alexandria in space group Cmcm, lies 19 meV per atom below the crystal. That structure has a formation energy of −0.007 eV per atom and 10.6 Å³ per atom, and is listed with 6 atoms in its primitive cell. On its own mesh of k-points, that structure's gap is zero in r²SCAN."]}, "run_times": {"relaxation_and_ground_state": ["The learned potential PET-OMat, first guess at the structure, which DFT may not use (6 atoms): 9 s on 4 vCPUs (AMD EPYC).", "r²SCAN single point, 12 runs (6 atoms): from 10 s (144 k-points, spin-polarised) to 50 s (768 k-points, spin-polarised, light settings) on 4 vCPUs (AMD EPYC), summing to 5.8 min.", "r²SCAN single point, 29 runs (spin-polarised): from 8 s (12 atoms, 432 k-points, light settings) to 42 s (12 atoms, 400 k-points, light settings) on 16 vCPUs, summing to 9.1 min.", "r²SCAN relaxation, 6 runs (spin-polarised): from 16 s (6 atoms, 648 k-points, 6 steps) to 37 s (6 atoms, 750 k-points, 10 steps) on 16 vCPUs (AMD EPYC), summing to 2.5 min.", "r²SCAN single point with band energies, 2 runs (6 atoms, 1,620 k-points, spin-polarised): 22 s (bands at 437 k-points) and 28 s (bands at 436 k-points) on 16 vCPUs (AMD EPYC).", "Together these used 3.7 vCPU-hours."]}}